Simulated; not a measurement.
{"defect": "a vacancy of Si", "place": "5.9 Å into the 4H-SiC from interface 1, the Si face, (0001), of 4H-SiC under Al₂O₃", "stack": "Al₂O₃ on 4H-SiC(0001)", "series": ["the Si vacancy in a stack of Al₂O₃ on 4H-SiC(0001), by its depth at interface 2, the C face, (000-1), of 4H-SiC under Al₂O₃"], "model": "The clean cell has 285 atoms and is 11.1 × 11.1 Å in the plane. It repeats 12 Å of 4H-SiC and 12 Å of amorphous Al₂O₃, with no vacuum. The cell is a periodic stack of 12 Å of 4H-SiC(0001), at its own r²SCAN lattice in the plane, and 12 Å of amorphous Al₂O₃, of about 3.1 g/cm³. The channel's two faces have 13 Si–O, 7 C–Al, 6 C–O, 2 C–H and 2 Si–H bonds. The film has just enough oxygen to close every shell. The learned potentials NEP89 and PET-MAD melted the film and cooled it over about 90 ps, with restraints that kept the faces' chosen bonds, the layers and a small dipole, and kept it from crystallising. It was chosen from several such quenches for a clean gap and a weak field in the channel, in r²SCAN. r²SCAN made and undid 12 defects in it, to let it settle, and relaxed its atoms and its period. A real interface has many local structures, and this is only one model. The disorder of so small a cell leaves a built-in field of about 0.9 V/nm in the film, in HSE06, which shifts its levels with depth.", "method": "Plane-wave PAW DFT in our DFT code, with waves that fade out about a cutoff of 510 eV and end at 561, the one k-point (¼, ¼, ¼) and 0.01 eV of Gaussian smearing. The meta-GGA r²SCAN and the screened hybrid HSE06 each relaxed all the atoms, at a fixed lattice. The learned potential PET-MAD, which knows no charge, relaxed 78 starts near this site and proposed 18 forms. Rough neutral single points, and then the relaxed states' orbitals, suggested which charges could be stable with the Fermi level between about -0.3 and 3.4 eV on HSE06's scale below. No charge past ±4 was tried, nor past ±2 in a cell that differs from the clean one only by an O atom or an added H. r²SCAN relaxed the likeliest forms, and some that were built by rule, with the charge +4, +2, +1, 0, −1, −2, −3 or −4. In each charge that it held, it also relaxed any new form among the lowest two that another learned potential found from those forms and 32 or more distortions. That search had two rounds, whose starts and forms are counted together, repeats included. The second had more and other distortions, and handed up to twice as many forms to r²SCAN. HSE06 relaxed the lowest of them and further starts, with the charge +2, +1, 0, −1, −2, −3 or −4. Each charge's lowest state was then solved again, in every functional, with a free spin and a search for lower electronic states. A charge counts only if it stays at the defect. Its periodic images are removed by this study's own solution of Komsa and Pasquarello's model, with a Gaussian charge and a fitted dipole between layers of calculated permittivity, lined up at the far atoms. As a check, HSE06 relaxed each state again in a cell of twice the area, without that search. A layer's band edges are calculated apart, in the same functional on a k-mesh, and lined up by the potential at its inner atoms. They are the bulk material's, and lack a thin layer's confinement, though a monolayer's are those of the lone sheet. A crystal's have r²SCAN's shift from spin–orbit coupling, which nothing else has, and a glass's lie in the tails of its bands. No energy has vibrations or temperature.", "known_errors": "Against 10 measured levels of dangling bonds at Si and SiC under SiO₂, HSE06 was 0.58 eV off on average (28% of the gap). That failed our check, as it did no better between like cases than predicting no change. On Si its +1/0 levels were on average 0.31 eV too low (28%), and its 0/−1 levels 0.13 eV too high (12%). On SiC those of a C adatom over a second-layer C, which may not be the measured centre, were 2.01 eV too high (62%). On the hollow site, which was tried afterwards, its +1/0 level was 0.43 eV too low (13%), and its 0/−1 level 0.92 eV too high (28%). Against 46 measured levels of main-group defects in bulk crystals, placed in the middle of such stacks' channels, HSE06 gave a value for 43, and was 0.13 eV off on average (7% of the gap). That missed our marks, but beat predicting no change between like cases. Against 24 measured levels of transition metals placed likewise, HSE06 was 0.18 eV off on average (13% of the gap). That passed our check. Against 9 measured levels in insulators, which are less surely assigned, HSE06 gave a value for 7, and was 0.54 eV off on average (8% of the insulator's calculated gap), mostly too low. That missed our marks, but beat predicting no change between like cases. Against 36 measured valence offsets at insulators, HSE06 was 0.73 eV off on average (36% of their size), mostly too low. That missed our marks, but beat predicting no change between like cases. HSE06's isotropic hyperfine couplings were a median of 22% from 9 measured ones. That missed our marks, but beat predicting no change between like cases. This stack's HSE06 barrier for holes from 4H-SiC into amorphous Al₂O₃, at its (0001) face, is 0.25 eV (14%) under one laboratory's measurement. This stack's HSE06 barrier for electrons from 4H-SiC into amorphous Al₂O₃, at its (0001) face, is 0.89 eV (57%) under one laboratory's measurement. A 4×4 k-mesh moved r²SCAN's formation energies of seven defects by up to 0.03 eV (about 1%) in a stack on Si that is 12 Å wide, and a Si vacancy's by 0.18 eV (about 5%) in one of 11 Å. The search for forms had one round unless the method says two, and it can miss a lower one, above all in a glass. After one round, a harder search put some charge over 0.1 eV lower in r²SCAN in 18 of 70 random defects, by 0.55 eV on average (19% of those formation energies) and up to 1.3. After two, a third round did so in 8 of 50 others, by 0.47 eV on average (23% of those formation energies) and up to 1.0. A state with fewer than two unpaired electrons had our DFT code's light search for lower electronic states, and its standard one lowered none of 180 such states. In 139 defects, VASP's r²SCAN levels on the same structures differed by 0.02 eV on average (0.8% of the first layer's HSE06 gap).", "notes": ["In HSE06's charge +2, +1 and 0 a neighbouring C has moved into the vacant site and left its own, which makes another defect. So a level between such a charge and another joins two different defects.", "At a level outside the gap of 4H-SiC, one of the two charges would in time give its carrier to those bands. It stays at the defect here, since this thin cell's gap is wider or its own atoms hold it."], "conventions": "Edges, levels and orbitals count from each functional's own valence edge of 4H-SiC, where that layer comes nearest to the defect. A formation energy has the Fermi level there, and exchanges atoms with Si. A solid element has its r²SCAN structure, a dense k-mesh, and no spin unless it's Cr, Mn, Fe, Co or Ni. Atoms keep their numbers in the clean stack. The near atoms' places count from the defect's centre, with z across the layers. Each is at its periodic image nearest that, so a bond may cross the cell's edge. An IAO charge is an atom's charge in our DFT code's intrinsic atomic orbitals. A distortion includes any shift of whole layers against each other, which so small a cell can exaggerate.", "the_site_in_the_clean_stack_in_HSE06": {"atoms": [{"atom": "Si83", "bonds_angstrom": ["C 1.879", "C 1.881", "C 1.886", "C 1.889"], "bond_angles_degrees": [109.1, 109.1, 109.2, 109.4, 109.7, 110.3], "iao_charge": 1.06}], "distances_between_its_neighbours_angstrom": [3.07, 3.07, 3.07, 3.07, 3.08, 3.1]}, "band_edges_eV": {"HSE06": {"4H-SiC": {"valence": 0.0, "conduction": 3.13}, "amorphous Al₂O₃": {"valence": -1.49, "conduction": 3.94}}, "HISS": {"4H-SiC": {"valence": 0.0, "conduction": 3.67}, "amorphous Al₂O₃": {"valence": -1.81, "conduction": 4.69}}, "TASK": {"4H-SiC": {"valence": 0.0, "conduction": 2.96}, "amorphous Al₂O₃": {"valence": -1.26, "conduction": 4.86}}, "r²SCAN": {"4H-SiC": {"valence": 0.0, "conduction": 2.6}, "amorphous Al₂O₃": {"valence": -1.1, "conduction": 3.28}}, "G₀W₀ from HSE06, in the bulk crystal, on HSE06's scale, with no like correction to the defect's levels": {"known_error": "G₀W₀'s edges aren't shown to be better than the hybrids'. It has no vertex terms or vibrations, its gap of Si is 1.41 eV, or 26% over the 1.12 measured at room temperature, and a start from r²SCAN made seven crystals' gaps 6 to 15% narrower.", "4H-SiC": {"valence": -0.68, "conduction": 3.01}}}, "lowest held charges as the Fermi level rises through the gap of 4H-SiC": {"HSE06": ["+2", "+1", "0", "−1", "−2", "−3"], "HISS": ["+2", "+1", "−1", "−2", "−3", "−4"], "TASK": ["+2", "+1", "−1", "−2", "−3", "−4"], "r²SCAN": ["+2", "+1", "−1", "−2", "−3"]}, "charge_transition_levels": [{"charges": "+2/+1", "eV": {"HSE06": 1.37, "HISS": 1.56, "TASK": 1.06, "r²SCAN": 0.96}, "against 4H-SiC": {"in the gap": ["HSE06", "HISS", "TASK", "r²SCAN"]}, "in_HSE06": {"both_charges_can_be_the_lowest": true, "mass_weighted_distortion_angstrom_root_u": 0.8, "from the edges of 4H-SiC, eV": {"over_valence": 1.37, "under_conduction": 1.77}, "from the edges of amorphous Al₂O₃, eV": {"over_valence": 2.86, "under_conduction": 2.58}, "at the fixed atoms of charge +2": {"vertical_level_eV": 1.77, "relaxation_energy_eV": 0.4}, "at the fixed atoms of charge +1": {"vertical_level_eV": 0.94, "relaxation_energy_eV": 0.43}, "eV in a cell of twice the area": 1.35}}, {"charges": "+1/0", "eV": {"HSE06": 2.04, "HISS": 2.33, "TASK": 1.82, "r²SCAN": 1.65}, "against 4H-SiC": {"in the gap": ["HSE06", "HISS", "TASK", "r²SCAN"]}, "in_HSE06": {"both_charges_can_be_the_lowest": true, "mass_weighted_distortion_angstrom_root_u": 10.7, "note": "The two charges differ in their bonds, so the distortion and any relaxation energy include that rebonding, which may have a barrier.", "from the edges of 4H-SiC, eV": {"over_valence": 2.04, "under_conduction": 1.1}, "from the edges of amorphous Al₂O₃, eV": {"over_valence": 3.53, "under_conduction": 1.91}, "at the fixed atoms of charge +1": {"vertical_level_eV": 2.73, "relaxation_energy_eV": 0.7}, "at the fixed atoms of charge 0": {"vertical_level_eV": 1.47, "relaxation_energy_eV": 0.56}, "eV in a cell of twice the area": 2.03}}, {"charges": "+1/−1", "eV": {"HSE06": 2.05, "HISS": 2.16, "TASK": 1.4, "r²SCAN": 1.43}, "against 4H-SiC": {"in the gap": ["HSE06", "HISS", "TASK", "r²SCAN"]}}, {"charges": "0/−1", "eV": {"HSE06": 2.07, "HISS": 1.98, "TASK": 0.98, "r²SCAN": 1.21}, "against 4H-SiC": {"in the gap": ["HSE06", "HISS", "TASK", "r²SCAN"]}, "in_HSE06": {"both_charges_can_be_the_lowest": true, "mass_weighted_distortion_angstrom_root_u": 9.3, "note": "The two charges differ in their bonds, so the distortion and any relaxation energy include that rebonding, which may have a barrier.", "from the edges of 4H-SiC, eV": {"over_valence": 2.07, "under_conduction": 1.07}, "from the edges of amorphous Al₂O₃, eV": {"over_valence": 3.56, "under_conduction": 1.87}, "at the fixed atoms of charge 0": {"vertical_level_eV": 2.87, "relaxation_energy_eV": 0.8}, "at the fixed atoms of charge −1": {"vertical_level_eV": 1.04, "relaxation_energy_eV": 1.03}, "eV in a cell of twice the area": 2.12}}, {"charges": "−1/−2", "eV": {"HSE06": 2.4, "HISS": 2.82, "TASK": 1.98, "r²SCAN": 2.01}, "against 4H-SiC": {"in the gap": ["HSE06", "HISS", "TASK", "r²SCAN"]}, "in_HSE06": {"both_charges_can_be_the_lowest": true, "mass_weighted_distortion_angstrom_root_u": 0.9, "from the edges of 4H-SiC, eV": {"over_valence": 2.4, "under_conduction": 0.73}, "from the edges of amorphous Al₂O₃, eV": {"over_valence": 3.9, "under_conduction": 1.54}, "at the fixed atoms of charge −1": {"vertical_level_eV": 2.75, "relaxation_energy_eV": 0.35}, "at the fixed atoms of charge −2": {"vertical_level_eV": 2.04, "relaxation_energy_eV": 0.37}, "eV in a cell of twice the area": 2.43}}, {"charges": "−2/−3", "eV": {"HSE06": 2.69, "HISS": 3.12, "TASK": 2.32, "r²SCAN": 2.33}, "against 4H-SiC": {"in the gap": ["HSE06", "HISS", "TASK", "r²SCAN"]}, "in_HSE06": {"both_charges_can_be_the_lowest": true, "mass_weighted_distortion_angstrom_root_u": 0.9, "from the edges of 4H-SiC, eV": {"over_valence": 2.69, "under_conduction": 0.45}, "from the edges of amorphous Al₂O₃, eV": {"over_valence": 4.18, "under_conduction": 1.25}, "at the fixed atoms of charge −2": {"vertical_level_eV": 3.03, "relaxation_energy_eV": 0.34}, "at the fixed atoms of charge −3": {"vertical_level_eV": 2.35, "relaxation_energy_eV": 0.34}, "eV in a cell of twice the area": 2.72}}, {"charges": "−3/−4", "eV": {"HSE06": 3.16, "HISS": 3.63, "TASK": 2.83, "r²SCAN": 2.8}, "against 4H-SiC": {"over the conduction edge": ["HSE06", "r²SCAN"], "in the gap": ["HISS", "TASK"]}, "in_HSE06": {"both_charges_can_be_the_lowest": true, "mass_weighted_distortion_angstrom_root_u": 0.9, "from the edges of 4H-SiC, eV": {"over_valence": 3.16, "under_conduction": -0.03}, "from the edges of amorphous Al₂O₃, eV": {"over_valence": 4.66, "under_conduction": 0.78}, "at the fixed atoms of charge −3": {"vertical_level_eV": 3.56, "relaxation_energy_eV": 0.39}, "at the fixed atoms of charge −4": {"vertical_level_eV": 2.77, "relaxation_energy_eV": 0.39}, "eV in a cell of twice the area": 3.12}}], "U = E(q+1) + E(q−1) − 2E(q), in eV, by q": {"+1": {"HSE06": 0.67, "HISS": 0.77, "TASK": 0.76, "r²SCAN": 0.69}, "0": {"HSE06": 0.03, "HISS": -0.35, "TASK": -0.84, "r²SCAN": -0.44}, "−1": {"HSE06": 0.33, "HISS": 0.83, "TASK": 1.0, "r²SCAN": 0.8}, "−2": {"HSE06": 0.29, "HISS": 0.3, "TASK": 0.34, "r²SCAN": 0.32}, "−3": {"HSE06": 0.47, "HISS": 0.51, "TASK": 0.51, "r²SCAN": 0.47}}, "charge_states": [{"charge": "+2", "formation_energy_eV": {"HSE06": 4.05, "HISS": 4.17, "r²SCAN": 4.76}, "in_HSE06": {"net_spin_moment_mu_B": 0, "atoms": [{"atom": "C65", "bonds_angstrom": {"C98": 1.517, "Si79": 1.965, "Si78": 1.978, "Si50": 1.99}, "bond_angles_degrees": [101.3, 102.1, 103.5, 104.3, 121.5, 121.5], "iao_charge": -0.73, "iao_charge_in_the_clean_stack": -1.06}, {"atom": "C68", "bonds_angstrom": {"C98": 1.514, "Si82": 1.968, "Si86": 1.969, "Si53": 1.998}, "bond_angles_degrees": [101.9, 102.1, 103.8, 104.2, 120.8, 121.5], "iao_charge": -0.73, "iao_charge_in_the_clean_stack": -1.06}, {"atom": "C69", "bonds_angstrom": {"C98": 1.524, "Si84": 1.969, "Si87": 1.971, "Si54": 2.009}, "bond_angles_degrees": [101.9, 102.7, 104.2, 104.7, 120.4, 121.0], "iao_charge": -0.73, "iao_charge_in_the_clean_stack": -1.06}, {"atom": "C98", "bonds_angstrom": {"C68": 1.514, "C65": 1.517, "C69": 1.524}, "bond_angles_degrees": [119.1, 119.1, 119.2], "iao_charge": 0.19, "iao_charge_in_the_clean_stack": -1.05}, {"atom": "Si111", "bonds_angstrom": {"C126": 1.856, "C93": 1.872, "C97": 1.873}, "bond_angles_degrees": [108.7, 112.2, 112.3], "iao_charge": 0.84, "iao_charge_in_the_clean_stack": 1.05}, {"atom": "Si112", "bonds_angstrom": {"C127": 1.856, "C94": 1.868, "C99": 1.874}, "bond_angles_degrees": [108.8, 112.4, 112.9], "iao_charge": 0.84, "iao_charge_in_the_clean_stack": 1.05}, {"atom": "Si116", "bonds_angstrom": {"C131": 1.836, "C101": 1.858, "C102": 1.868}, "bond_angles_degrees": [109.2, 113.8, 113.8], "iao_charge": 0.89, "iao_charge_in_the_clean_stack": 1.05}], "distances_across_the_defect_angstrom": {"C68–C98": 1.51, "C65–C98": 1.52, "C69–C98": 1.52, "C65–C68": 2.61, "C68–C69": 2.62, "C65–C69": 2.62}, "new_bonds_angstrom": {"C65–C98": 1.52, "C68–C98": 1.51, "C69–C98": 1.52}, "broken_bonds_angstrom": {"C98–Si111": 3.54, "C98–Si112": 3.56, "C98–Si116": 3.57}, "largest_move_of_a_host_atom_angstrom": {"within 5 Å": 2.36, "beyond": 0.06}, "localised_orbitals": [{"eV": 1.75, "spin": "both", "filling": 0.0, "share_on_the_near_atoms": 0.77, "largest_shares": {"C98": 0.37}}, {"eV": 2.28, "spin": "both", "filling": 0.0, "share_on_the_near_atoms": 0.51, "largest_shares": {"Si116": 0.2, "Si111": 0.18, "Si112": 0.07, "C102": 0.04}}, {"eV": 2.37, "spin": "both", "filling": 0.0, "share_on_the_near_atoms": 0.5, "largest_shares": {"Si112": 0.22, "Si111": 0.12, "Si116": 0.11, "C97": 0.04}}], "included_correction_for_periodic_images_eV": 0.4, "near_atoms_angstrom": {"C98": [0.0, 0.0, -0.48], "C65": [-1.45, -0.42, -0.6], "C68": [1.08, -1.05, -0.62], "C69": [0.37, 1.47, -0.64], "Si84": [-0.86, 2.87, -0.02], "Si86": [2.92, -0.69, -0.02], "Si79": [-2.91, 0.75, 0.01], "Si82": [0.81, -2.9, -0.02], "Si87": [2.11, 2.15, -0.02], "Si78": [-2.07, -2.2, 0.0], "Si50": [-1.68, -0.46, -2.58], "Si53": [1.24, -1.21, -2.6], "Si111": [-0.43, -1.73, 2.59], "Si112": [-1.3, 1.23, 2.6], "Si54": [0.43, 1.69, -2.63], "Si116": [1.75, 0.51, 2.6], "C38": [-0.02, 0.0, -3.29], "C97": [0.85, -2.89, 1.87], "C101": [2.93, -0.72, 1.87], "C102": [2.09, 2.19, 1.87], "C99": [-0.84, 2.9, 1.88], "C94": [-2.94, 0.71, 1.9], "C93": [-2.11, -2.18, 1.89], "C131": [1.7, 0.49, 4.43], "C126": [-0.42, -1.72, 4.44], "C127": [-1.29, 1.22, 4.46]}}, "change of HSE06's formation energy in a cell of twice the area, eV": -0.06, "higher_forms_without_the_electronic_search": {"r²SCAN": [{"eV_higher": 0.07, "net_spin_moment_mu_B": 0, "new_bonds_angstrom": {"C65–C68": 1.52, "C68–C69": 1.53, "C68–C98": 1.52}, "broken_bonds_angstrom": {"Si53–C68": 3.6, "C68–Si82": 3.54, "C68–Si86": 3.53}}, {"eV_higher": 0.1, "net_spin_moment_mu_B": 0, "new_bonds_angstrom": {"C65–C69": 1.53, "C68–C69": 1.53, "C69–C98": 1.52}, "broken_bonds_angstrom": {"Si54–C69": 3.64, "C69–Si84": 3.51, "C69–Si87": 3.54}}, {"eV_higher": 0.18, "net_spin_moment_mu_B": 0, "new_bonds_angstrom": {"C65–C68": 1.53, "C65–C69": 1.53, "C65–C98": 1.52}, "broken_bonds_angstrom": {"Si50–C65": 3.55, "C65–Si78": 3.55, "C65–Si79": 3.51}}]}}, {"charge": "+1", "formation_energy_eV": {"HSE06": 5.42, "HISS": 5.73, "r²SCAN": 5.72}, "in_HSE06": {"net_spin_moment_mu_B": 1, "atoms": [{"atom": "C65", "bonds_angstrom": {"C98": 1.572, "Si50": 1.932, "Si79": 1.933, "Si78": 1.946}, "bond_angles_degrees": [102.4, 104.7, 105.0, 105.6, 118.8, 118.9], "iao_charge": -0.75, "iao_charge_in_the_clean_stack": -1.06}, {"atom": "C68", "bonds_angstrom": {"C98": 1.567, "Si53": 1.936, "Si82": 1.937, "Si86": 1.939}, "bond_angles_degrees": [102.3, 105.3, 105.6, 105.7, 117.8, 118.8], "iao_charge": -0.75, "iao_charge_in_the_clean_stack": -1.06}, {"atom": "C69", "bonds_angstrom": {"C98": 1.571, "Si87": 1.939, "Si84": 1.941, "Si54": 1.951}, "bond_angles_degrees": [102.2, 105.7, 106.1, 106.1, 117.6, 118.1], "iao_charge": -0.74, "iao_charge_in_the_clean_stack": -1.06}, {"atom": "C98", "bonds_angstrom": {"C68": 1.567, "C69": 1.571, "C65": 1.572}, "bond_angles_degrees": [117.1, 117.3, 117.3], "iao_charge": -0.04, "iao_charge_in_the_clean_stack": -1.05}, {"atom": "Si111", "bonds_angstrom": {"C126": 1.864, "C93": 1.878, "C97": 1.88}, "bond_angles_degrees": [108.0, 111.5, 111.5], "iao_charge": 0.84, "iao_charge_in_the_clean_stack": 1.05}, {"atom": "Si112", "bonds_angstrom": {"C127": 1.865, "C94": 1.873, "C99": 1.881}, "bond_angles_degrees": [108.1, 111.7, 112.2], "iao_charge": 0.84, "iao_charge_in_the_clean_stack": 1.05}, {"atom": "Si116", "bonds_angstrom": {"C131": 1.844, "C101": 1.862, "C102": 1.872}, "bond_angles_degrees": [108.7, 113.2, 113.2], "iao_charge": 0.9, "iao_charge_in_the_clean_stack": 1.05}], "distances_across_the_defect_angstrom": {"C68–C98": 1.57, "C69–C98": 1.57, "C65–C98": 1.57, "C65–C68": 2.68, "C68–C69": 2.68, "C65–C69": 2.68}, "new_bonds_angstrom": {"C65–C98": 1.57, "C68–C98": 1.57, "C69–C98": 1.57}, "broken_bonds_angstrom": {"C98–Si111": 3.45, "C98–Si112": 3.47, "C98–Si116": 3.48}, "largest_move_of_a_host_atom_angstrom": {"within 5 Å": 2.27, "beyond": 0.07}, "hirshfeld_spins": {"C98": 0.52}, "hyperfine_couplings_MHz": [{"atom": "C98", "isotope": "C-13", "isotropic": 160.2, "principal_values": [93.4, 93.4, 293.8]}, {"atom": "Si54", "isotope": "Si-29", "isotropic": -69.5, "principal_values": [-81.9, -63.5, -63.0]}, {"atom": "Si53", "isotope": "Si-29", "isotropic": -67.6, "principal_values": [-79.8, -61.7, -61.2]}, {"atom": "C68", "isotope": "C-13", "isotropic": -15.8, "principal_values": [-18.8, -17.0, -11.7]}], "localised_orbitals": [{"eV": 1.0, "spin": "up", "filling": 1.0, "share_on_the_near_atoms": 0.77, "largest_shares": {"C98": 0.38, "C68": 0.06, "C65": 0.06}}, {"eV": 2.55, "spin": "up", "filling": 0.0, "share_on_the_near_atoms": 0.51, "largest_shares": {"Si116": 0.22, "Si111": 0.17, "Si112": 0.08, "C102": 0.04}}, {"eV": 2.57, "spin": "down", "filling": 0.0, "share_on_the_near_atoms": 0.51, "largest_shares": {"Si116": 0.22, "Si111": 0.17, "Si112": 0.08, "C102": 0.04}}, {"eV": 2.66, "spin": "up", "filling": 0.0, "share_on_the_near_atoms": 0.5, "largest_shares": {"Si112": 0.22, "Si111": 0.14, "Si116": 0.1, "C97": 0.04}}], "included_correction_for_periodic_images_eV": 0.09, "near_atoms_angstrom": {"C98": [0.01, 0.0, -0.38], "C65": [-1.49, -0.43, -0.62], "C68": [1.11, -1.08, -0.65], "C69": [0.38, 1.5, -0.66], "Si84": [-0.84, 2.87, -0.02], "Si86": [2.91, -0.7, -0.02], "Si79": [-2.9, 0.73, 0.01], "Si82": [0.82, -2.89, -0.02], "Si87": [2.09, 2.15, -0.03], "Si78": [-2.07, -2.18, 0.0], "Si50": [-1.68, -0.46, -2.54], "Si53": [1.24, -1.22, -2.57], "Si111": [-0.43, -1.7, 2.58], "Si54": [0.43, 1.69, -2.6], "Si112": [-1.28, 1.21, 2.6], "Si116": [1.73, 0.5, 2.6], "C38": [-0.02, -0.01, -3.28], "C97": [0.85, -2.89, 1.88], "C101": [2.93, -0.73, 1.88], "C99": [-0.83, 2.9, 1.89], "C102": [2.09, 2.19, 1.87], "C94": [-2.94, 0.7, 1.9], "C93": [-2.11, -2.18, 1.9], "C131": [1.7, 0.49, 4.44], "C126": [-0.42, -1.72, 4.45], "C127": [-1.29, 1.22, 4.47]}}, "change of HSE06's formation energy in a cell of twice the area, eV": -0.09, "higher_forms_without_the_electronic_search": {"HSE06": [{"eV_higher": 0.04, "net_spin_moment_mu_B": 1, "new_bonds_angstrom": {"C65–C69": 1.57, "C68–C69": 1.57, "C69–C98": 1.56}, "broken_bonds_angstrom": {"Si54–C69": 3.6, "C69–Si84": 3.5, "C69–Si87": 3.52}}], "r²SCAN": [{"eV_higher": 0.08, "net_spin_moment_mu_B": 1, "new_bonds_angstrom": {"C65–C68": 1.58, "C68–C69": 1.58, "C68–C98": 1.57}, "broken_bonds_angstrom": {"Si53–C68": 3.56, "C68–Si82": 3.51, "C68–Si86": 3.51}}, {"eV_higher": 0.18, "net_spin_moment_mu_B": 1, "new_bonds_angstrom": {"C65–C68": 1.58, "C65–C69": 1.58, "C65–C98": 1.57}, "broken_bonds_angstrom": {"Si50–C65": 3.51, "C65–Si78": 3.52, "C65–Si79": 3.48}}]}}, {"charge": "0", "formation_energy_eV": {"HSE06": 7.45, "HISS": 8.06, "r²SCAN": 7.38}, "in_HSE06": {"net_spin_moment_mu_B": 2, "atoms": [{"atom": "C65", "bonds_angstrom": {"C69": 1.566, "Si78": 1.915, "Si79": 1.932, "Si50": 1.942}, "bond_angles_degrees": [102.3, 102.9, 105.5, 106.5, 118.9, 119.4], "iao_charge": -0.75, "iao_charge_in_the_clean_stack": -1.06}, {"atom": "C68", "bonds_angstrom": {"C69": 1.569, "Si82": 1.911, "Si86": 1.936, "Si53": 1.95}, "bond_angles_degrees": [102.5, 102.9, 104.8, 105.5, 118.8, 120.6], "iao_charge": -0.75, "iao_charge_in_the_clean_stack": -1.06}, {"atom": "C69", "bonds_angstrom": {"C65": 1.566, "C68": 1.569, "C98": 1.57}, "bond_angles_degrees": [117.6, 119.2, 119.3], "iao_charge": -0.04, "iao_charge_in_the_clean_stack": -1.06}, {"atom": "C98", "bonds_angstrom": {"C69": 1.57, "Si111": 1.909, "Si112": 1.936, "Si116": 1.94}, "bond_angles_degrees": [102.3, 103.0, 105.4, 105.8, 119.3, 119.6], "iao_charge": -0.75, "iao_charge_in_the_clean_stack": -1.05}, {"atom": "Si54", "bonds_angstrom": {"C38": 1.887, "C42": 1.888, "C39": 1.891}, "bond_angles_degrees": [110.4, 112.1, 112.3], "iao_charge": 0.68, "iao_charge_in_the_clean_stack": 1.04}, {"atom": "Si84", "bonds_angstrom": {"C70": 1.88, "C99": 1.884, "C66": 1.939}, "bond_angles_degrees": [104.4, 105.7, 112.1], "iao_charge": 0.78, "iao_charge_in_the_clean_stack": 1.06}, {"atom": "Si87", "bonds_angstrom": {"C74": 1.885, "C102": 1.889, "C73": 1.941}, "bond_angles_degrees": [103.8, 104.8, 111.6], "iao_charge": 0.79, "iao_charge_in_the_clean_stack": 1.06}], "distances_across_the_defect_angstrom": {"C65–C69": 1.57, "C68–C69": 1.57, "C69–C98": 1.57, "C65–C68": 2.68, "C65–C98": 2.71, "C68–C98": 2.71}, "new_bonds_angstrom": {"C65–C69": 1.57, "C68–C69": 1.57, "C69–C98": 1.57}, "broken_bonds_angstrom": {"Si54–C69": 3.6, "C69–Si84": 3.42, "C69–Si87": 3.42}, "largest_move_of_a_host_atom_angstrom": {"within 5 Å": 2.34, "beyond": 0.05}, "hirshfeld_spins": {"C69": 0.48, "Si54": 0.34, "Si84": 0.12, "Si87": 0.1}, "hyperfine_couplings_MHz": [{"atom": "Si54", "isotope": "Si-29", "isotropic": -203.9, "principal_values": [-256.6, -177.7, -177.5]}, {"atom": "C69", "isotope": "C-13", "isotropic": 63.4, "principal_values": [31.2, 31.5, 127.3]}, {"atom": "Si84", "isotope": "Si-29", "isotropic": -48.7, "principal_values": [-62.1, -42.8, -41.4]}, {"atom": "Si87", "isotope": "Si-29", "isotropic": -10.7, "principal_values": [-18.4, -7.9, -5.6]}], "localised_orbitals": [{"eV": 1.33, "spin": "up", "filling": 1.0, "share_on_the_near_atoms": 0.77, "largest_shares": {"C69": 0.34, "C98": 0.06, "C68": 0.06, "C65": 0.06}}, {"eV": 1.6, "spin": "up", "filling": 1.0, "share_on_the_near_atoms": 0.6, "largest_shares": {"Si54": 0.24, "Si84": 0.12, "Si87": 0.1, "C38": 0.04}}, {"eV": 2.85, "spin": "down", "filling": 0.0, "share_on_the_near_atoms": 0.5, "largest_shares": {"Si54": 0.25, "Si84": 0.08, "Si87": 0.07, "C42": 0.04}}, {"eV": 3.33, "spin": "down", "filling": 0.0, "share_on_the_near_atoms": 0.69, "largest_shares": {"C69": 0.28}}], "included_correction_for_periodic_images_eV": 0.0, "near_atoms_angstrom": {"C69": [-0.12, -0.4, 0.17], "C68": [1.08, -1.14, -0.53], "C65": [-1.52, -0.5, -0.51], "C98": [-0.03, -0.07, 1.7], "Si86": [2.89, -0.7, 0.01], "Si50": [-1.65, -0.46, -2.45], "Si79": [-2.91, 0.73, 0.04], "Si53": [1.22, -1.19, -2.48], "Si116": [1.67, 0.47, 2.46], "Si112": [-1.27, 1.19, 2.47], "Si87": [1.97, 2.3, -0.01], "Si84": [-0.69, 2.96, 0.03], "Si82": [0.83, -2.95, 0.01], "Si78": [-2.12, -2.23, 0.03], "Si111": [-0.43, -1.75, 2.5], "Si54": [0.47, 1.75, -2.66], "C38": [-0.01, 0.02, -3.23], "C66": [-2.44, 2.44, -0.61], "C73": [3.3, 1.03, -0.62], "C102": [2.1, 2.21, 1.88], "C99": [-0.85, 2.94, 1.91], "C39": [-0.85, 3.0, -3.16], "C42": [2.19, 2.24, -3.26], "C70": [-0.4, 4.7, -0.63], "C74": [2.56, 3.97, -0.67]}}, "change of HSE06's formation energy in a cell of twice the area, eV": -0.1, "higher_forms_without_the_electronic_search": {"r²SCAN": [{"eV_higher": 0.08, "net_spin_moment_mu_B": 2, "new_bonds_angstrom": {"C65–C68": 1.57, "C68–C69": 1.58, "C68–C98": 1.58}, "broken_bonds_angstrom": {"Si53–C68": 3.54, "C68–Si82": 3.42, "C68–Si86": 3.45}}, {"eV_higher": 0.11, "net_spin_moment_mu_B": 2, "new_bonds_angstrom": {"C65–C98": 1.58, "C68–C98": 1.57, "C69–C98": 1.58}, "broken_bonds_angstrom": {"C98–Si111": 3.43, "C98–Si112": 3.33, "C98–Si116": 3.45}}, {"eV_higher": 0.16, "net_spin_moment_mu_B": 2, "new_bonds_angstrom": {"C65–C68": 1.57, "C65–C69": 1.58, "C65–C98": 1.58}, "broken_bonds_angstrom": {"Si50–C65": 3.48, "C65–Si78": 3.47, "C65–Si79": 3.36}}, {"eV_higher": 0.36, "net_spin_moment_mu_B": 0, "new_bonds_angstrom": {"C65–C69": 1.56, "C68–C69": 1.58, "C69–C98": 1.55}, "broken_bonds_angstrom": {"Si54–C69": 3.6, "C69–Si84": 3.42, "C69–Si87": 3.37}}, {"eV_higher": 0.5, "net_spin_moment_mu_B": 0, "new_bonds_angstrom": {"C65–C98": 1.64, "C68–C98": 1.57, "C69–C98": 1.57}, "broken_bonds_angstrom": {"C98–Si111": 3.37, "C98–Si112": 3.36, "C98–Si116": 3.25}}, {"eV_higher": 0.67, "net_spin_moment_mu_B": 4}, {"eV_higher": 1.44, "net_spin_moment_mu_B": 0}]}}, {"charge": "−1", "formation_energy_eV": {"HSE06": 9.52, "HISS": 10.04, "r²SCAN": 8.59}, "in_HSE06": {"net_spin_moment_mu_B": 3, "atoms": [{"atom": "C65", "bonds_angstrom": {"Si79": 1.829, "Si78": 1.838, "Si50": 1.838}, "bond_angles_degrees": [113.7, 113.7, 114.0], "iao_charge": -0.92, "iao_charge_in_the_clean_stack": -1.06}, {"atom": "C68", "bonds_angstrom": {"Si82": 1.832, "Si86": 1.837, "Si53": 1.841}, "bond_angles_degrees": [113.2, 114.2, 114.3], "iao_charge": -0.92, "iao_charge_in_the_clean_stack": -1.06}, {"atom": "C69", "bonds_angstrom": {"Si87": 1.838, "Si84": 1.84, "Si54": 1.85}, "bond_angles_degrees": [113.2, 114.8, 115.4], "iao_charge": -0.9, "iao_charge_in_the_clean_stack": -1.06}, {"atom": "C98", "bonds_angstrom": {"Si111": 1.833, "Si112": 1.835, "Si116": 1.839}, "bond_angles_degrees": [113.7, 114.3, 114.3], "iao_charge": -0.92, "iao_charge_in_the_clean_stack": -1.05}], "distances_across_the_defect_angstrom": {"C65–C68": 3.32, "C65–C69": 3.32, "C65–C98": 3.32, "C68–C69": 3.34, "C68–C98": 3.36, "C69–C98": 3.39}, "largest_move_of_a_host_atom_angstrom": {"within 5 Å": 0.17, "beyond": 0.04}, "hirshfeld_spins": {"C69": 0.5, "C68": 0.48, "C98": 0.48, "C65": 0.47}, "hyperfine_couplings_MHz": [{"atom": "C98", "isotope": "C-13", "isotropic": 47.9, "principal_values": [30.5, 30.6, 82.8]}, {"atom": "C65", "isotope": "C-13", "isotropic": 45.9, "principal_values": [28.8, 29.0, 80.0]}, {"atom": "C68", "isotope": "C-13", "isotropic": 44.1, "principal_values": [26.5, 26.7, 79.1]}, {"atom": "C69", "isotope": "C-13", "isotropic": 42.8, "principal_values": [24.6, 24.8, 78.9]}], "localised_orbitals": [{"eV": 0.34, "spin": "up", "filling": 1.0, "share_on_the_near_atoms": 0.63, "largest_shares": {"C69": 0.28, "C65": 0.12, "C98": 0.07}}, {"eV": 0.4, "spin": "up", "filling": 1.0, "share_on_the_near_atoms": 0.65, "largest_shares": {"C98": 0.33, "C65": 0.15, "C68": 0.06}}, {"eV": 0.54, "spin": "up", "filling": 1.0, "share_on_the_near_atoms": 0.61, "largest_shares": {"C68": 0.24, "C65": 0.13, "C69": 0.1, "C72": 0.04}}, {"eV": 0.81, "spin": "down", "filling": 1.0, "share_on_the_near_atoms": 0.71, "largest_shares": {"C65": 0.15, "C98": 0.14, "C68": 0.14, "C69": 0.13}}, {"eV": 2.66, "spin": "down", "filling": 0.0, "share_on_the_near_atoms": 0.75, "largest_shares": {"C69": 0.23, "C65": 0.18, "C98": 0.14}}, {"eV": 2.72, "spin": "down", "filling": 0.0, "share_on_the_near_atoms": 0.75, "largest_shares": {"C98": 0.27, "C68": 0.19, "C65": 0.11}}, {"eV": 2.81, "spin": "down", "filling": 0.0, "share_on_the_near_atoms": 0.75, "largest_shares": {"C68": 0.22, "C69": 0.2, "C65": 0.14}}], "included_correction_for_periodic_images_eV": 0.11, "near_atoms_angstrom": {"C65": [-1.84, -0.52, -0.66], "C68": [1.38, -1.34, -0.69], "C98": [0.0, 0.0, 2.06], "C69": [0.46, 1.88, -0.72], "Si50": [-1.69, -0.47, -2.49], "Si87": [2.12, 2.2, 0.0], "Si84": [-0.86, 2.93, 0.0], "Si78": [-2.11, -2.21, 0.02], "Si86": [2.97, -0.74, 0.0], "Si79": [-2.97, 0.74, 0.03], "Si111": [-0.42, -1.73, 2.5], "Si82": [0.86, -2.96, 0.0], "Si53": [1.26, -1.23, -2.53], "Si112": [-1.28, 1.22, 2.52], "Si116": [1.71, 0.48, 2.52], "Si54": [0.43, 1.72, -2.57], "C38": [-0.01, -0.01, -3.22]}}, "change of HSE06's formation energy in a cell of twice the area, eV": -0.05, "higher_forms_without_the_electronic_search": {"HSE06": [{"eV_higher": 0.18, "net_spin_moment_mu_B": 1}], "r²SCAN": [{"eV_higher": 0.16, "net_spin_moment_mu_B": 1}, {"eV_higher": 0.92, "net_spin_moment_mu_B": 1, "new_bonds_angstrom": {"C65–C69": 1.57, "C68–C69": 1.58, "C69–C98": 1.58, "Si84–Si87": 2.57}, "broken_bonds_angstrom": {"Si54–C69": 3.55, "C69–Si84": 3.42, "C69–Si87": 3.28}}, {"eV_higher": 1.2, "net_spin_moment_mu_B": 1, "new_bonds_angstrom": {"C65–C98": 1.58, "C68–C98": 1.57, "C69–C98": 1.58, "Si111–Si112": 2.57, "Si112–Si116": 2.57}, "broken_bonds_angstrom": {"C98–Si111": 3.42, "C98–Si112": 3.21, "C98–Si116": 3.44}}, {"eV_higher": 1.5, "net_spin_moment_mu_B": 3, "new_bonds_angstrom": {"C65–C69": 1.57, "C68–C69": 1.58, "C69–C98": 1.58}, "broken_bonds_angstrom": {"Si54–C69": 3.48, "C69–Si84": 3.39, "C69–Si87": 3.39}}, {"eV_higher": 1.63, "net_spin_moment_mu_B": 3, "new_bonds_angstrom": {"C65–C68": 1.57, "C68–C69": 1.58, "C68–C98": 1.58}, "broken_bonds_angstrom": {"Si53–C68": 3.43, "C68–Si82": 3.41, "C68–Si86": 3.39}}, {"eV_higher": 1.68, "net_spin_moment_mu_B": 3, "new_bonds_angstrom": {"C65–C68": 1.57, "C65–C69": 1.58, "C65–C98": 1.58}, "broken_bonds_angstrom": {"Si50–C65": 3.38, "C65–Si78": 3.39, "C65–Si79": 3.38}}]}}, {"charge": "−2", "formation_energy_eV": {"HSE06": 11.93, "HISS": 12.86, "r²SCAN": 10.6}, "in_HSE06": {"net_spin_moment_mu_B": 2, "atoms": [{"atom": "C65", "bonds_angstrom": {"Si50": 1.784, "Si79": 1.796, "Si78": 1.803}, "bond_angles_degrees": [112.6, 114.2, 114.3], "iao_charge": -1.13, "iao_charge_in_the_clean_stack": -1.06}, {"atom": "C68", "bonds_angstrom": {"Si82": 1.834, "Si86": 1.84, "Si53": 1.84}, "bond_angles_degrees": [113.6, 115.1, 115.8], "iao_charge": -0.86, "iao_charge_in_the_clean_stack": -1.06}, {"atom": "C69", "bonds_angstrom": {"Si87": 1.839, "Si84": 1.841, "Si54": 1.848}, "bond_angles_degrees": [113.4, 116.2, 116.3], "iao_charge": -0.86, "iao_charge_in_the_clean_stack": -1.06}, {"atom": "C98", "bonds_angstrom": {"Si116": 1.79, "Si111": 1.795, "Si112": 1.796}, "bond_angles_degrees": [112.9, 113.4, 114.2], "iao_charge": -1.17, "iao_charge_in_the_clean_stack": -1.05}], "distances_across_the_defect_angstrom": {"C65–C69": 3.34, "C65–C68": 3.34, "C65–C98": 3.35, "C68–C98": 3.37, "C68–C69": 3.4, "C69–C98": 3.4}, "largest_move_of_a_host_atom_angstrom": {"within 5 Å": 0.2, "beyond": 0.08}, "hirshfeld_spins": {"C69": 0.54, "C68": 0.54, "C65": 0.13}, "hyperfine_couplings_MHz": [{"atom": "C68", "isotope": "C-13", "isotropic": 62.2, "principal_values": [32.5, 33.1, 121.0]}, {"atom": "C69", "isotope": "C-13", "isotropic": 60.7, "principal_values": [30.7, 31.3, 120.1]}, {"atom": "C65", "isotope": "C-13", "isotropic": 23.8, "principal_values": [16.1, 16.8, 38.6]}, {"atom": "C98", "isotope": "C-13", "isotropic": 14.5, "principal_values": [10.4, 10.9, 22.3]}], "localised_orbitals": [{"eV": 0.97, "spin": "down", "filling": 1.0, "share_on_the_near_atoms": 0.69, "largest_shares": {"C98": 0.21, "C65": 0.18, "C68": 0.08, "C69": 0.07}}, {"eV": 1.35, "spin": "up", "filling": 1.0, "share_on_the_near_atoms": 0.72, "largest_shares": {"C65": 0.29, "C98": 0.16, "C68": 0.08, "C69": 0.05}}, {"eV": 1.78, "spin": "up", "filling": 1.0, "share_on_the_near_atoms": 0.73, "largest_shares": {"C98": 0.36, "C65": 0.22}}, {"eV": 2.15, "spin": "down", "filling": 1.0, "share_on_the_near_atoms": 0.74, "largest_shares": {"C98": 0.3, "C65": 0.27}}, {"eV": 2.93, "spin": "down", "filling": 0.0, "share_on_the_near_atoms": 0.75, "largest_shares": {"C69": 0.23, "C68": 0.18, "C65": 0.11, "C98": 0.06}}, {"eV": 3.24, "spin": "down", "filling": 0.0, "share_on_the_near_atoms": 0.74, "largest_shares": {"C68": 0.3, "C69": 0.25}}], "included_correction_for_periodic_images_eV": 0.41, "near_atoms_angstrom": {"C65": [-1.84, -0.52, -0.69], "C98": [0.02, 0.0, 2.05], "C68": [1.4, -1.36, -0.71], "C69": [0.46, 1.9, -0.74], "Si78": [-2.11, -2.17, 0.0], "Si79": [-2.95, 0.7, 0.01], "Si111": [-0.4, -1.68, 2.49], "Si50": [-1.71, -0.48, -2.47], "Si112": [-1.24, 1.19, 2.51], "Si87": [2.12, 2.19, 0.01], "Si84": [-0.87, 2.93, 0.0], "Si86": [2.97, -0.74, 0.02], "Si116": [1.68, 0.47, 2.53], "Si82": [0.85, -2.96, 0.0], "Si53": [1.26, -1.24, -2.54], "Si54": [0.42, 1.71, -2.58], "C38": [-0.02, -0.01, -3.23]}}, "change of HSE06's formation energy in a cell of twice the area, eV": -0.02, "higher_forms_without_the_electronic_search": {"r²SCAN": [{"eV_higher": 0.52, "net_spin_moment_mu_B": 0}, {"eV_higher": 1.81, "net_spin_moment_mu_B": 0, "new_bonds_angstrom": {"C65–C69": 1.6, "C68–C69": 1.62, "C69–C98": 1.62, "Si84–Si87": 2.56}, "broken_bonds_angstrom": {"Si54–C69": 3.81, "C69–Si84": 3.69, "C69–Si87": 3.57}}, {"eV_higher": 1.98, "net_spin_moment_mu_B": 0, "new_bonds_angstrom": {"C65–C68": 1.61, "C68–C69": 1.61, "C68–C98": 1.62, "Si82–Si86": 2.57}, "broken_bonds_angstrom": {"Si53–C68": 3.76, "C68–Si82": 3.56, "C68–Si86": 3.74}}]}}, {"charge": "−3", "formation_energy_eV": {"HSE06": 14.62, "HISS": 15.98, "r²SCAN": 12.93}, "in_HSE06": {"net_spin_moment_mu_B": 1, "atoms": [{"atom": "C65", "bonds_angstrom": {"Si50": 1.775, "Si78": 1.78, "Si79": 1.783}, "bond_angles_degrees": [113.6, 114.1, 115.1], "iao_charge": -1.18, "iao_charge_in_the_clean_stack": -1.06}, {"atom": "C68", "bonds_angstrom": {"Si82": 1.832, "Si86": 1.837, "Si53": 1.84}, "bond_angles_degrees": [114.5, 115.5, 115.7], "iao_charge": -0.84, "iao_charge_in_the_clean_stack": -1.06}, {"atom": "C69", "bonds_angstrom": {"Si87": 1.781, "Si54": 1.782, "Si84": 1.794}, "bond_angles_degrees": [112.6, 115.7, 116.1], "iao_charge": -1.18, "iao_charge_in_the_clean_stack": -1.06}, {"atom": "C98", "bonds_angstrom": {"Si111": 1.779, "Si116": 1.785, "Si112": 1.787}, "bond_angles_degrees": [114.3, 114.4, 114.8], "iao_charge": -1.19, "iao_charge_in_the_clean_stack": -1.05}], "distances_across_the_defect_angstrom": {"C65–C68": 3.37, "C65–C69": 3.37, "C65–C98": 3.38, "C68–C69": 3.38, "C68–C98": 3.41, "C69–C98": 3.44}, "largest_move_of_a_host_atom_angstrom": {"within 5 Å": 0.21, "beyond": 0.09}, "hirshfeld_spins": {"C68": 0.55}, "hyperfine_couplings_MHz": [{"atom": "C68", "isotope": "C-13", "isotropic": 121.8, "principal_values": [61.3, 61.4, 242.8]}, {"atom": "Si53", "isotope": "Si-29", "isotropic": 33.8, "principal_values": [31.6, 33.6, 36.4]}, {"atom": "Si82", "isotope": "Si-29", "isotropic": 32.8, "principal_values": [31.9, 32.0, 34.5]}, {"atom": "Si86", "isotope": "Si-29", "isotropic": 32.2, "principal_values": [31.3, 31.4, 34.0]}], "localised_orbitals": [{"eV": 2.28, "spin": "up", "filling": 1.0, "share_on_the_near_atoms": 0.74, "largest_shares": {"C98": 0.24, "C69": 0.23, "C65": 0.11}}, {"eV": 2.37, "spin": "up", "filling": 1.0, "share_on_the_near_atoms": 0.74, "largest_shares": {"C65": 0.28, "C69": 0.17, "C98": 0.13}}, {"eV": 2.38, "spin": "down", "filling": 1.0, "share_on_the_near_atoms": 0.73, "largest_shares": {"C98": 0.28, "C69": 0.2, "C65": 0.1}}, {"eV": 2.48, "spin": "down", "filling": 1.0, "share_on_the_near_atoms": 0.75, "largest_shares": {"C65": 0.29, "C69": 0.19, "C98": 0.1}}, {"eV": 3.54, "spin": "down", "filling": 0.0, "share_on_the_near_atoms": 0.73, "largest_shares": {"C68": 0.47}}], "included_correction_for_periodic_images_eV": 0.91, "near_atoms_angstrom": {"C65": [-1.86, -0.54, -0.68], "C98": [0.01, -0.01, 2.08], "C69": [0.48, 1.89, -0.75], "C68": [1.41, -1.37, -0.71], "Si84": [-0.81, 2.9, -0.03], "Si79": [-2.94, 0.7, 0.0], "Si50": [-1.7, -0.48, -2.45], "Si87": [2.08, 2.2, -0.03], "Si78": [-2.12, -2.17, 0.0], "Si112": [-1.24, 1.19, 2.5], "Si111": [-0.41, -1.69, 2.5], "Si86": [2.97, -0.72, 0.01], "Si116": [1.67, 0.47, 2.52], "Si82": [0.84, -2.96, 0.0], "Si53": [1.25, -1.22, -2.54], "Si54": [0.44, 1.72, -2.52], "C38": [-0.02, 0.0, -3.23]}}, "change of HSE06's formation energy in a cell of twice the area, eV": 0.0}, {"charge": "−4", "formation_energy_eV": {"HSE06": 17.78, "HISS": 19.61, "r²SCAN": 15.73}, "in_HSE06": {"net_spin_moment_mu_B": 0, "atoms": [{"atom": "C65", "bonds_angstrom": {"Si79": 1.77, "Si50": 1.771, "Si78": 1.776}, "bond_angles_degrees": [114.7, 114.9, 115.1], "iao_charge": -1.19, "iao_charge_in_the_clean_stack": -1.06}, {"atom": "C68", "bonds_angstrom": {"Si82": 1.773, "Si53": 1.773, "Si86": 1.778}, "bond_angles_degrees": [114.0, 115.2, 115.3], "iao_charge": -1.19, "iao_charge_in_the_clean_stack": -1.06}, {"atom": "C69", "bonds_angstrom": {"Si54": 1.777, "Si87": 1.778, "Si84": 1.781}, "bond_angles_degrees": [113.7, 115.9, 116.7], "iao_charge": -1.19, "iao_charge_in_the_clean_stack": -1.06}, {"atom": "C98", "bonds_angstrom": {"Si111": 1.776, "Si112": 1.777, "Si116": 1.782}, "bond_angles_degrees": [114.9, 115.8, 116.0], "iao_charge": -1.19, "iao_charge_in_the_clean_stack": -1.05}], "distances_across_the_defect_angstrom": {"C65–C69": 3.39, "C65–C68": 3.4, "C68–C69": 3.42, "C65–C98": 3.42, "C68–C98": 3.45, "C69–C98": 3.48}, "largest_move_of_a_host_atom_angstrom": {"within 5 Å": 0.23, "beyond": 0.1}, "localised_orbitals": [{"eV": 1.53, "spin": "both", "filling": 1.0, "share_on_the_near_atoms": 0.67, "largest_shares": {"C98": 0.15, "C65": 0.13, "C68": 0.12, "C69": 0.12}}, {"eV": 2.68, "spin": "both", "filling": 1.0, "share_on_the_near_atoms": 0.71, "largest_shares": {"C98": 0.36, "C69": 0.12}}, {"eV": 2.79, "spin": "both", "filling": 1.0, "share_on_the_near_atoms": 0.77, "largest_shares": {"C65": 0.22, "C68": 0.17, "C69": 0.17, "C98": 0.04}}, {"eV": 2.92, "spin": "both", "filling": 1.0, "share_on_the_near_atoms": 0.74, "largest_shares": {"C68": 0.24, "C65": 0.17, "C69": 0.15}}], "included_correction_for_periodic_images_eV": 1.62, "near_atoms_angstrom": {"C65": [-1.88, -0.53, -0.68], "C68": [1.41, -1.37, -0.72], "C69": [0.47, 1.91, -0.76], "C98": [0.0, 0.0, 2.12], "Si50": [-1.69, -0.47, -2.44], "Si87": [2.07, 2.18, -0.03], "Si78": [-2.1, -2.16, -0.01], "Si84": [-0.82, 2.91, -0.04], "Si86": [2.93, -0.76, -0.03], "Si79": [-2.95, 0.7, 0.0], "Si111": [-0.4, -1.69, 2.48], "Si112": [-1.25, 1.2, 2.5], "Si82": [0.88, -2.92, -0.03], "Si53": [1.27, -1.24, -2.48], "Si116": [1.68, 0.47, 2.51], "Si54": [0.44, 1.71, -2.52], "C38": [-0.01, -0.01, -3.23]}}, "change of HSE06's formation energy in a cell of twice the area, eV": -0.04}], "to_add_to_HSE06's_formation_energies_eV": {"with Si from 4H-SiC that is in equilibrium with the element C": -0.55}, "charges_tried_and_not_held": {"r²SCAN": {"+4": "a hole lay in the stack's own filled states, wholly or in part"}}, "agreement_of_the_functionals": {"formation_energies_of_one_sign": "7 of 7"}, "run_times": ["r²SCAN relaxation in our DFT code, 37 runs (284 to 285 atoms): 49 to 609 s each on 16 vCPUs (AMD EPYC, AMD EPYC 9755, Intel Xeon).", "search of the defect's forms with the learned potential PET-MAD, 2 runs (284 atoms): 608 to 692 s each on 16 vCPUs (AMD EPYC).", "r²SCAN single point with a search for lower states in our DFT code, 8 runs (284 to 285 atoms): 80 to 829 s each on 16 vCPUs (AMD EPYC, Intel Xeon).", "r²SCAN rough single points on the proposed forms in our DFT code, 4 runs (284 atoms): 25 to 112 s each on 16 vCPUs (AMD EPYC, Intel Xeon 6975P-C).", "relaxations with a learned potential, and not DFT, 14 runs (284 atoms): 6 to 15 s each on one shared H100.", "HSE06 relaxation in our DFT code, 10 runs (284 to 285 atoms): 221 to 1,522 s each on 16 vCPUs (AMD EPYC, Intel Xeon).", "HSE06 single point with a search for lower states in our DFT code (285 atoms): 33 s on one H200.", "HSE06 single point with a search for lower states in our DFT code, 19 runs (284 atoms): 441 to 2,927 s each on 32 vCPUs (AMD EPYC, Intel Xeon).", "HISS single point with a search for lower states in our DFT code, 7 runs (284 atoms): 439 to 2,446 s each on 32 vCPUs (AMD EPYC, Intel Xeon).", "HISS single point with a search for lower states in our DFT code (285 atoms): 75 s on one H200.", "TASK single point with a search for lower states in our DFT code, 8 runs (284 to 285 atoms): 85 to 411 s each on 16 vCPUs (AMD EPYC, Intel Xeon, Intel Xeon 6975P-C).", "HSE06 relaxation in our DFT code, 6 runs (569 to 570 atoms): 29 to 73 s each on one H100.", "HSE06 relaxation in our DFT code, 2 runs (569 atoms): 575 to 693 s each on 32 vCPUs (AMD EPYC)."]}